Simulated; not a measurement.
{"material": "amorphous Zr₀.₈Y₀.₂O₁.₆₃N₀.₁₈ on GaN", "family": "amorphous insulators on GaN and silicon carbide", "design": {"channel": "GaN", "host": "Zr", "guest": "Y", "share": 0.2, "nitrogen": 0.1}, "what": "one cell of amorphous Zr₀.₈Y₀.₂O₁.₆₃N₀.₁₈", "formula": "Y7Zr28N7O56", "method": "Quenched from the melt with the learned potential PET-MAD, which also gave the vibrations, and relaxed with its cell in r²SCAN (our DFT code). The gap with vibrations is from one snapshot, so its difference from the gap at rest is noisy. A gap is at Γ. It passes over one filled level for every 20 anions, and up to as many empty ones that are spread over fewer than ten atoms. The optical permittivity is from r²SCAN in VASP.", "check_against_measurements": {"summary": "Barriers for holes were compared with 18 photoemission values from three groups, mostly of simple oxides on GaN. A change of insulator within one group's values was 0.63 eV off, against 1.03 eV for predicting no change, but among the metal oxides alone it was hardly better than predicting no change. Barriers for electrons failed the same check (1.6 eV off, no better than no change), and oxynitrides, the interface's own dipole and the other properties are unchecked.", "properties": {"barrier for holes": {"bar": "missed, with an error in a change of 0.63 eV, where 0.5 was allowed and predicting no change gives 1.03", "least_change_taken_as_resolved": "0.65 eV"}}, "failed": {"barrier for electrons": "an error in a change of 1.63 eV, against a bar of 0.50 and 1.60 for predicting no change"}}, "known_limit": "Against 12 measured cases on GaN and SiC, ten of this method's conduction edges were within about 0.8 eV, as often high as low. MgO's was about 3 eV too low, and that of an oxide of Al and Ti 1.5 eV too high. So a change in the barrier for electrons between insulators was no better than predicting none.", "caveats": ["By our own rule, a cell is partly crystallised if its cations' strongest Bragg peak is over half a perfect crystal's. Glassy ones have 0.15 to 0.4 of it, and some lie between.", "The hybrid's gaps of these glasses can miss those of real films by about 2 eV either way. Silica's is 9.9 eV against a measured 8.9 (Afanas'ev and Stesmans, 2000), and MgO's barriers on GaN are 2.3 eV for holes and 0.1 for electrons, against a measured 1.2 and 2.8 (Supardan and colleagues, 2019)."], "quench_ps": 13.8, "partly_crystallised": false, "density_g_cm3": 5.191, "optical_permittivity_zz": 4.624, "gap_ev": {"r2scan": 3.583, "hse06": 4.489, "dielectric_dependent_pbe0": 4.96, "dielectric_dependent_pbe0_with_vibrations": 4.88}, "cations": {"Y": {"anions_around": 7.143, "median_bond_angstrom": 2.367}, "Zr": {"anions_around": 6.107, "median_bond_angstrom": 2.124}}, "largest_force_left_ev_angstrom": 0.119, "structure_from_learned_potential": {"lattice_angstrom": [[10.998, 0.0, 0.0], [0.0, 10.998, 0.0], [0.0, 0.0, 10.998]], "sites_fractional": [["N", 0.7998, 0.7846, 0.9359], ["Zr", 0.7076, 0.6229, 0.9087], ["Zr", 0.1509, 0.0783, 0.0358], ["Zr", 0.7114, 0.827, 0.1052], ["O", 0.8303, 0.5043, 0.0078], ["O", 0.8124, 0.999, 0.8522], ["O", 0.5259, 0.6581, 0.3614], ["Zr", 0.2795, 0.1115, 0.3031], ["Y", 0.8423, 0.941, 0.5179], ["Zr", 0.4514, 0.9607, 0.0935], ["O", 0.1728, 0.1086, 0.4603], ["O", 0.0647, 0.4759, 0.142], ["Zr", 0.0083, 0.9139, 0.2417], ["Zr", 0.193, 0.3879, 0.2387], ["O", 0.5441, 0.4427, 0.5573], ["O", 0.3268, 0.7301, 0.7946], ["O", 0.9513, 0.0668, 0.3505], ["O", 0.8307, 0.9479, 0.1909], ["Zr", 0.5481, 0.3347, 0.7348], ["O", 0.2459, 0.5614, 0.9514], ["Zr", 0.7889, 0.1518, 0.7505], ["Y", 0.2588, 0.7521, 0.9828], ["O", 0.0291, 0.8594, 0.4499], ["O", 0.2002, 0.1781, 0.6785], ["N", 0.7843, 0.5146, 0.5445], ["Zr", 0.8367, 0.4175, 0.6913], ["O", 0.6174, 0.2171, 0.3303], ["O", 0.7679, 0.6981, 0.2271], ["N", 0.8927, 0.2879, 0.8483], ["Zr", 0.6569, 0.8967, 0.8079], ["O", 0.9936, 0.6034, 0.435], ["O", 0.0225, 0.9445, 0.0545], ["Zr", 0.9478, 0.6664, 0.6023], ["O", 0.5726, 0.9007, 0.2171], ["O", 0.703, 0.0043, 0.6533], ["O", 0.5864, 0.9349, 0.9765], ["Zr", 0.1144, 0.9634, 0.5835], ["O", 0.4133, 0.4655, 0.791], ["O", 0.2499, 0.94, 0.6922], ["N", 0.3482, 0.2872, 0.3568], ["O", 0.5317, 0.8501, 0.5189], ["Zr", 0.4074, 0.5113, 0.4427], ["O", 0.0601, 0.0638, 0.8645], ["O", 0.4121, 0.1298, 0.1536], ["O", 0.6258, 0.7214, 0.7582], ["Y", 0.6293, 0.6575, 0.5655], ["O", 0.9904, 0.8526, 0.6931], ["O", 0.3595, 0.8167, 0.1603], ["Y", 0.3455, 0.0913, 0.7935], ["O", 0.1525, 0.4205, 0.8084], ["O", 0.1437, 0.6579, 0.6068], ["Zr", 0.2718, 0.568, 0.7229], ["O", 0.4203, 0.0201, 0.3771], ["O", 0.2019, 0.2306, 0.933], ["O", 0.2573, 0.5572, 0.3367], ["O", 0.6013, 0.3943, 0.0933], ["O", 0.0611, 0.7385, 0.243], ["O", 0.9923, 0.3252, 0.6255], ["Zr", 0.4945, 0.2932, 0.2101], ["O", 0.484, 0.9531, 0.7397], ["O", 0.7973, 0.7604, 0.5608], ["N", 0.6034, 0.6662, 0.0495], ["O", 0.5319, 0.4405, 0.321], ["O", 0.297, 0.9788, 0.9702], ["Zr", 0.2808, 0.2674, 0.5354], ["Zr", 0.6938, 0.3795, 0.4448], ["Zr", 0.4411, 0.8309, 0.351], ["Zr", 0.9612, 0.885, 0.8817], ["N", 0.7102, 0.2706, 0.6196], ["Y", 0.0299, 0.5398, 0.9399], ["Zr", 0.3143, 0.3827, 0.9343], ["O", 0.6569, 0.2161, 0.8584], ["Zr", 0.7518, 0.3279, 0.9852], ["O", 0.6817, 0.4524, 0.8107], ["Zr", 0.155, 0.7, 0.4087], ["O", 0.1626, 0.2126, 0.1763], ["Y", 0.9225, 0.5741, 0.253], ["O", 0.7098, 0.0129, 0.4023], ["O", 0.1778, 0.9862, 0.2123], ["Zr", 0.3832, 0.8221, 0.6378], ["N", 0.2858, 0.8249, 0.4616], ["O", 0.3436, 0.3862, 0.1187], ["O", 0.4325, 0.2546, 0.8677], ["O", 0.4381, 0.205, 0.6212], ["O", 0.1147, 0.3378, 0.4018], ["O", 0.922, 0.5729, 0.7619], ["Zr", 0.9957, 0.2208, 0.4689], ["O", 0.8434, 0.2671, 0.3879], ["O", 0.9634, 0.0844, 0.6088], ["O", 0.2863, 0.44, 0.5739], ["Zr", 0.7826, 0.1226, 0.2746], ["Zr", 0.6272, 0.5667, 0.2067], ["Y", 0.5637, 0.0716, 0.5145], ["O", 0.0694, 0.7353, 0.9291], ["O", 0.4089, 0.638, 0.5897], ["O", 0.7837, 0.2056, 0.1104], ["O", 0.761, 0.4666, 0.2847], ["Zr", 0.0693, 0.2458, 0.7907]]}, "structure_after_r2scan": {"lattice_angstrom": [[11.268, 0.239, 0.064], [0.239, 11.334, -0.102], [0.064, -0.102, 10.453]], "sites_fractional": [["N", 0.8023, 0.7867, 0.9478], ["Zr", 0.7147, 0.6285, 0.8987], ["Zr", 0.1547, 0.0783, 0.0304], ["Zr", 0.7301, 0.7947, 0.1384], ["O", 0.8229, 0.4989, 0.0032], ["O", 0.8113, 0.0027, 0.8519], ["O", 0.5445, 0.6526, 0.358], ["Zr", 0.2777, 0.1036, 0.3083], ["Y", 0.8429, 0.9353, 0.4848], ["Zr", 0.4576, 0.9615, 0.083], ["O", 0.1545, 0.094, 0.4504], ["O", 0.0472, 0.4746, 0.1653], ["Zr", 0.0306, 0.9164, 0.2512], ["Zr", 0.1853, 0.3829, 0.2454], ["O", 0.5324, 0.4457, 0.5577], ["O", 0.3294, 0.7588, 0.812], ["O", 0.9429, 0.0725, 0.3353], ["O", 0.8648, 0.8651, 0.2503], ["Zr", 0.542, 0.3384, 0.7368], ["O", 0.2386, 0.5739, 0.9398], ["Zr", 0.7827, 0.1526, 0.7415], ["Y", 0.2452, 0.7592, 0.0121], ["O", 0.0537, 0.8715, 0.457], ["O", 0.1907, 0.1929, 0.6625], ["N", 0.7797, 0.5022, 0.5175], ["Zr", 0.8306, 0.4192, 0.6802], ["O", 0.6084, 0.2271, 0.3274], ["O", 0.7667, 0.6506, 0.2474], ["N", 0.8807, 0.2793, 0.8401], ["Zr", 0.666, 0.9041, 0.8012], ["O", 0.0031, 0.6211, 0.4465], ["O", 0.0071, 0.9788, 0.0624], ["Zr", 0.969, 0.684, 0.6267], ["O", 0.5875, 0.8926, 0.2081], ["O", 0.7082, 0.0052, 0.6391], ["O", 0.5814, 0.9583, 0.9568], ["Zr", 0.0986, 0.9837, 0.6241], ["O", 0.4068, 0.463, 0.8024], ["O", 0.2678, 0.9516, 0.6496], ["N", 0.3371, 0.274, 0.351], ["O", 0.5481, 0.8455, 0.5104], ["Zr", 0.4033, 0.552, 0.4488], ["O", 0.0756, 0.0509, 0.8303], ["O", 0.4189, 0.125, 0.1547], ["O", 0.6334, 0.733, 0.7544], ["Y", 0.6507, 0.667, 0.5522], ["O", 0.9926, 0.857, 0.706], ["O", 0.3804, 0.8139, 0.152], ["Y", 0.3436, 0.0984, 0.7818], ["O", 0.1211, 0.4105, 0.8471], ["O", 0.1501, 0.664, 0.6369], ["Zr", 0.2912, 0.5968, 0.7429], ["O", 0.409, 0.9973, 0.3818], ["O", 0.204, 0.2166, 0.9224], ["O", 0.2505, 0.5414, 0.3359], ["O", 0.5818, 0.3873, 0.0766], ["O", 0.1242, 0.7583, 0.2229], ["O", 0.9849, 0.3287, 0.6232], ["Zr", 0.4764, 0.2929, 0.2039], ["O", 0.4914, 0.966, 0.7206], ["O", 0.814, 0.7633, 0.562], ["N", 0.6146, 0.6659, 0.0507], ["O", 0.5005, 0.4465, 0.311], ["O", 0.3031, 0.9818, 0.9619], ["Zr", 0.2804, 0.297, 0.536], ["Zr", 0.6646, 0.3728, 0.4456], ["Zr", 0.4559, 0.8188, 0.3376], ["Zr", 0.951, 0.889, 0.9016], ["N", 0.7054, 0.2762, 0.6121], ["Y", 0.0177, 0.5523, 0.9626], ["Zr", 0.2962, 0.3792, 0.9272], ["O", 0.6497, 0.2253, 0.8551], ["Zr", 0.7447, 0.3334, 0.9823], ["O", 0.6768, 0.4578, 0.8052], ["Zr", 0.1604, 0.6962, 0.3964], ["O", 0.1566, 0.2082, 0.179], ["Y", 0.8933, 0.5133, 0.3181], ["O", 0.7091, 0.0289, 0.3833], ["O", 0.1984, 0.983, 0.1932], ["Zr", 0.4016, 0.8258, 0.6419], ["N", 0.3257, 0.749, 0.4487], ["O", 0.3263, 0.3819, 0.114], ["O", 0.4218, 0.2557, 0.8646], ["O", 0.4355, 0.213, 0.6138], ["O", 0.1145, 0.3408, 0.4178], ["O", 0.9073, 0.5751, 0.7638], ["Zr", 0.0019, 0.2129, 0.4639], ["O", 0.8547, 0.2817, 0.3829], ["O", 0.9429, 0.0936, 0.6038], ["O", 0.2919, 0.4647, 0.5796], ["Zr", 0.7811, 0.1538, 0.2756], ["Zr", 0.6192, 0.5454, 0.1957], ["Y", 0.5571, 0.0611, 0.5111], ["O", 0.0586, 0.7452, 0.9486], ["O", 0.4389, 0.6441, 0.6253], ["O", 0.7838, 0.1988, 0.0964], ["O", 0.7356, 0.4246, 0.2615], ["Zr", 0.0583, 0.251, 0.7921]]}, "run_times": ["r²SCAN and HSE06 on the channel's crystal in our DFT code (4 atoms): 11 s on 16 vCPUs (Intel Xeon).", "melt, quench and vibrations of the glass with PET-MAD, 6 runs (98 atoms): 2,125 to 4,148 s each on 4 vCPUs (AMD EPYC).", "r²SCAN relaxation of the glass in our DFT code, 6 runs (98 atoms): 139 to 574 s each on 16 vCPUs (Intel Xeon).", "levels of the glass in our DFT code, once with HSE06 and twice with dielectric-dependent PBE0, 6 runs (98 atoms): 274 to 1,052 s each on 16 vCPUs (Intel Xeon).", "melt and quench of the insulator on the channel with PET-MAD, 10 runs (289 atoms): 1,428 to 4,522 s each on 16 vCPUs (AMD EPYC).", "r²SCAN relaxation of the stack in our DFT code, 10 runs (379 atoms): 509 to 1,255 s each on 16 vCPUs (Intel Xeon)."]}